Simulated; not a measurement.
{"formula": "PbFeO(BO3)", "space_group": "Pnma", "property": "the elastic constants, and the bulk, shear and Young's moduli", "method": {"name": "small strains, starting from the crystal as relaxed in r²SCAN", "program": "VASP 6.6.1", "run_in": "r²SCAN", "as_run": ["VASP strained the relaxed crystal, in r²SCAN."], "by_quantity": ["bulk modulus: r²SCAN, Hill's mean"], "in_general": "The cell is strained slightly along each independent direction, its atoms are relaxed, and the elastic constants are read from the stresses, in the ground state's own method and magnetic order. The moduli are Hill's means for a dense polycrystal at 0 K. They say how a perfect crystal gives at first, and nothing of when it yields or breaks. Our DFT code, VASP or ABINIT gives the forces and stresses, and our own scripts fit the constants to them. Outside our DFT code they also relax the atoms, and they correct VASP's stress for its cutoff."}, "notes": ["VASP strained the relaxed crystal, in r²SCAN."], "caution": "Some of these results are doubtful; see the notes after them.", "values": {"bulk_modulus_in_GPa": 69, "shear_modulus_in_GPa": 36, "Young's_modulus_in_GPa": 92}, "structure": {"cell": {"a": 7.046, "b": 5.975, "c": 8.388}, "sites": [["Pb", "4c", 0.0645, 0.25, 0.356], ["Fe", "4a", 0, 0, 0], ["B", "4c", 0.28, 0.25, 0.7663], ["O", "4c", 0.1838, 0.25, 0.9091], ["O", "4c", 0.3971, 0.25, 0.386], ["O", "8d", 0.1696, 0.5501, 0.1951]], "relaxed_in": "r²SCAN", "starting_structure": "a measured one from the Crystallography Open Database"}, "notes_on_the_results": {"notes": ["Elastic constants in GPa (atoms relaxed under strains of about 1%, x along a and y in the plane of a and b): C₁₁ = 61.2, C₁₂ = 38.3, C₁₃ = 68.0, C₂₂ = 194, C₂₃ = 77.6, C₃₃ = 118, C₄₄ = 69.7, C₅₅ = 59.6, C₆₆ = 44.7.", "A polycrystal, by Hill's mean: bulk modulus 68.7 GPa, shear modulus 35.9 GPa, Young's modulus 91.7 GPa, Poisson's ratio 0.28. The crystal is so anisotropic that the mean is only a rough guide, since Reuss's and Voigt's bounds put the bulk modulus between 55.0 and 82.3 GPa and the shear modulus between 24.4 and 47.4 GPa."]}, "run_times": {"this_calculation": ["The learned potential PET-OMat, finite-difference Hessian to precondition DFT's relaxation, 7 runs (28 atoms): 13 to 15 s each on 4 vCPUs (AMD EPYC), summing to 98 s.", "VASP, r²SCAN relaxation in a fixed cell for the elastic constants, 7 runs (28 atoms, 60 k-points, spin-polarised): from 15 min (2 steps) to 75 min (4 steps) on 32 vCPUs, summing to 4.9 h.", "Together these used 158 vCPU-hours."]}}